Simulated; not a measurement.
{"formula": "TaRuRh2", "space_group": "P4/mmm", "property": "plasma frequency and Fermi velocity", "method": {"name": "r²SCAN", "program": "The DFT code and BoltzTraP2 26.3.1", "known_error": "In our tests on 28 metals, its plasma frequencies missed the measured ones by 13% in the median and were mostly too high, most of all in the magnets Fe and FeSn, at 1.7 and 2.6 times the measured."}, "notes": ["BoltzTraP2 interpolated the bands from 320 irreducible k-points. The sums over the Fermi surface are at 300 K, without spin–orbit coupling. The plasma frequency is Drude's, unscreened. All electrons are taken to have one mean free path λ, which isn't calculated. Correlations that make electrons heavier are left out."], "structure": {"cell": {"a": 3.848, "c": 3.9}, "sites": [["Ta", "1a", 0, 0, 0], ["Ru", "1c", 0.5, 0.5, 0], ["Rh", "2e", 0, 0.5, 0.5]], "relaxed_in": "r²SCAN", "starting_structure": "a calculated one from the Alexandria database"}, "values": {"plasma_frequency_eV": 6.15, "rms_fermi_velocity_1e5_m_per_s": 5.23, "resistivity_times_mean_free_path_1e-16_ohm_m2": 7.52, "lowest_plasma_frequency_eV": 5.82, "highest_plasma_frequency_eV": 6.77, "resistivity_times_mean_free_path_along_best_axis_1e-16_ohm_m2": 6.56, "resistivity_times_mean_free_path_along_worst_axis_1e-16_ohm_m2": 8.11}, "ground_state": {"method": "r²SCAN", "program": "dft", "energy_above_hull_meV_per_atom": 19, "magnetic_order": "none"}, "notes_on_the_results": {"notes": ["The plasma frequency is 5.82 eV in the ab plane and 6.77 along c, with a root mean square of 6.15. On their own k-mesh, these sums have 0.77 states per eV and atom at the Fermi level.", "The resistivity times λ is 8.11 × 10⁻¹⁶ Ω m² in the ab plane and 6.56 along c, with a harmonic mean of 7.52."]}, "run_times": {"this_property": ["r²SCAN single point with band energies, 3 runs (4 atoms, 686 k-points): from 12 s to 14 s (both of those: bands at 320 k-points) on 4 vCPUs (AMD EPYC), summing to 40 s.", "BoltzTraP2, band interpolation and Boltzmann transport, 2 runs (4 atoms, 7 bands): 10 s (128 irreducible k-points) and 12 s (320 irreducible k-points) on 4 vCPUs (AMD EPYC).", "Together these used 4.1 vCPU-minutes."]}}